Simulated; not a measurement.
{"series": "CH4* → CH3* + H* on NbSi₂(10-12)", "what_changes": "the layer that covers the face", "about": "These values are gathered from the members' own records, and the series may have further members that aren't given here. A pair of members is compared in the methods that have both. The methods disagree on it if two put it in opposite orders, each by more than any stated margin, and it's otherwise too close to tell if one is within that margin. Signs are counted likewise. A percentage is null where the mean size is within the margin. Agreement between methods doesn't show that they're right.", "quantities": [{"quantity": "the top above the free molecule, in eV", "methods_and_checks": ["Plane-wave PAW DFT. rev-vdW-DF2 made the structures and vibrations, from starts that learned potentials proposed, and r²SCAN+rVV10, optB88-vdW and RPBE are single points on those structures. optB88-vdW is close kin to rev-vdW-DF2, so their agreement shows little. RPBE has no dispersion, so it binds large fragments too weakly, to the slab and to each other. A star marks what is adsorbed. Energies are electronic, with no zero-point energy unless they say so. PET-MAD ran with D3 dispersion. A covered cell keeps its whole layer, and no barrier to getting through that is counted. Against 15 barriers of small molecules on Ru, Rh, Ir and NiAl, derived from measurements (three are those of functionals that match molecular beams, one of them RPBE), the mean absolute error was 0.41 eV (46% of the mean size) in rev-vdW-DF2, 0.50 (55%) in r²SCAN+rVV10, 0.35 (39%) in optB88-vdW and 0.16 (18%) in RPBE. On average rev-vdW-DF2 put the 7 from the gas 0.56 eV (77%) too low, the 5 splittings on the surface 0.29 eV (31%) too low and the 3 recombinations 0.28 eV (22%) too high. In rev-vdW-DF2, 29 differences between them of over 0.2 eV (0.87 on average) were 58% off, and 86% had the right sign. So rev-vdW-DF2 missed our pass mark (0.2 eV and 25%, with differences under 50% off and 85% right in sign). RPBE met it. Trends between faces are barely tested. No measured case had a halogen, a precursor or a large ligand, or was on Mo or a silicide. That check is of clean faces. Among spectators only two values were checked, water's binding among O on Ru and CO's barrier to burning among O on Rh (with 0.44 of a layer, against the measured 0.5), and the mean absolute error was 0.18 eV (20% of the mean size) in rev-vdW-DF2, 0.33 (37%) in r²SCAN+rVV10, 0.18 (21%) in optB88-vdW and 0.27 (30%) in RPBE. These are too few for a pass."], "members": [{"member": "none", "rev-vdW-DF2": 0.97, "r²SCAN+rVV10": 0.85, "optB88-vdW": 1.0, "RPBE": 1.44}, {"member": "Cl*, 6 in the cell, or 3.9 a nm²", "note": "Its own record lists doubts.", "rev-vdW-DF2": 1.28, "r²SCAN+rVV10": 1.35, "optB88-vdW": 1.25, "RPBE": 1.68}, {"member": "CH3*, 12 in the cell, or 7.8 a nm²", "note": "Its own record lists doubts.", "rev-vdW-DF2": 1.07, "r²SCAN+rVV10": 1.16, "optB88-vdW": 1.09, "RPBE": 1.67}, {"member": "Si*, 24 in the cell, or 15.6 a nm²", "note": "Its own record lists doubts. ", "rev-vdW-DF2": 1.72, "r²SCAN+rVV10": 1.73, "optB88-vdW": 1.76, "RPBE": 2.1}], "agreement": {"margin": 0.05, "all methods but RPBE": {"on_each_member's_sign": {"agree": 4, "disagree": 0}, "on_each_pair's_order": {"agree": 6, "disagree": 0}}, "all methods": {"on_each_member's_sign": {"agree": 4, "disagree": 0}, "on_each_pair's_order": {"agree": 5, "disagree": 0, "too_close_to_tell": 1}}, "r²SCAN+rVV10 against rev-vdW-DF2": {"on_each_member's_sign": {"agree": 4, "disagree": 0}, "on_each_pair's_order": {"agree": 6, "disagree": 0}, "mean_difference": 0.0125, "mean_absolute_difference_as_percent_of_the_mean_size": 5.8, "mean_absolute_difference_in_changes_between_members_as_percent_of_their_mean_size": 28.0}, "optB88-vdW against rev-vdW-DF2": {"on_each_member's_sign": {"agree": 4, "disagree": 0}, "on_each_pair's_order": {"agree": 6, "disagree": 0}, "mean_difference": 0.015, "mean_absolute_difference_as_percent_of_the_mean_size": 2.4, "mean_absolute_difference_in_changes_between_members_as_percent_of_their_mean_size": 8.9}, "RPBE against rev-vdW-DF2": {"on_each_member's_sign": {"agree": 4, "disagree": 0}, "on_each_pair's_order": {"agree": 5, "disagree": 0, "too_close_to_tell": 1}, "mean_difference": 0.462, "mean_absolute_difference_as_percent_of_the_mean_size": 36.7, "mean_absolute_difference_in_changes_between_members_as_percent_of_their_mean_size": 29.7}}}]}